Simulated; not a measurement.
{"formula": "FrLiMgTe2", "space_group": "I-4m2", "property": "electric field gradients and quadrupole couplings", "method": {"name": "r²SCAN+rVV10", "program": "dft", "known_error": "In our tests on 74 crystals, 83 quadrupole couplings of various elements lay typically 10% from the measured ones, and within 25% four times in five, though small ones can be far off."}, "notes": ["The gradients are for atoms at rest. Vzz is the tensor's principal value of largest size. A coupling is the size of eQVzz/h, for the isotope's tabulated quadrupole moment Q (Stone, IAEA, INDC(NDS)-0833, 2021).", "Spin–orbit coupling is left out, which can move the gradients at and beside Te. In our tests it moved some heavy elements' by next to nothing, and Bi's in Bi₂Se₃ by over half.", "We haven't compared a gradient at Fr with measurement, so the known error doesn't cover it.", "The remaining notes are on the crystal's structure and ground state.", "Nearly all the compounds of Fr from which the hull is built are copies of like elements' compounds, so a missing competing phase is likelier than usual.", "The gap in r²SCAN+rVV10 is typically 20 to 30% too narrow, by our tests.", "With spin–orbit coupling a gap in r²SCAN+rVV10 is usually too narrow, so it needn't be nearer the real one than the gap without."], "caution": "Some of these results are doubtful; see the notes after them.", "structure": {"cell": {"a": 4.639, "c": 15.756}, "sites": [["Fr", "2a", 0, 0, 0], ["Li", "2c", 0, 0.5, 0.25], ["Mg", "2d", 0, 0.5, 0.75], ["Te", "4e", 0, 0, 0.3508]], "relaxed_in": "r²SCAN+rVV10", "starting_structure": "a guess, made by putting other elements into another crystal's structure, with its cell estimated from like compounds, by learned potentials and a fit to DFT's volumes"}, "values": {"sites": {"Fr": {"Vzz_1e21_V_per_m2": -4.09, "asymmetry": 0.0}, "Li": {"Vzz_1e21_V_per_m2": -0.007, "asymmetry": 0.0, "isotope": "7Li", "quadrupole_coupling_size_MHz": 0.0069, "highest_NQR_line_MHz": 0.0034}, "Mg": {"Vzz_1e21_V_per_m2": 0.43, "asymmetry": 0.0, "Vzz_axis": "along c", "isotope": "25Mg", "quadrupole_coupling_size_MHz": 2.07, "highest_NQR_line_MHz": 0.62}, "Te": {"Vzz_1e21_V_per_m2": 9.88, "asymmetry": 0.88}}}, "ground_state": {"method": "r²SCAN+rVV10", "program": "dft", "energy_above_hull_meV_per_atom": 0, "magnetic_order": "none"}, "notes_on_the_results": {"notes": ["Where the asymmetry is near 1, Vzz's sign and axis say little."]}, "run_times": {"this_property": ["r²SCAN+rVV10 single point with electric field gradients (5 atoms, 243 k-points): 24 s on 4 vCPUs (Intel Xeon)."]}}